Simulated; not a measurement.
{"formula": "RbCuHfTe3", "space_group": "P2_1/m", "property": "Bader charges", "method": {"name": "r²SCAN+rVV10, with Bader's analysis of the density", "program": "our DFT code", "known_error": "In our tests on over 100 crystals, our DFT code's and VASP's mean charges of an element differed by 0.01 e in the median, and by about 0.3 e at most, in perchlorates, where our DFT code's match a calculation with all the electrons."}, "notes": ["Sites are numbered by element in the order of the structure's list, and are given only where an element's atoms differ by 0.05 e or more.", "A Bader charge is not an oxidation state: in a salt it's usually smaller, and in an alloy it also counts how the atoms share the space.", "Our own script averages the atoms' charges, and gives any maximum of the density on a bond between two like atoms of a non-metal or metalloid to those atoms.", "The values leave out spin–orbit coupling.", "The remaining notes are on the crystal's structure and ground state.", "The ground state's two gaps alone don't show whether spin–orbit coupling has inverted the bands.", "r²SCAN+rVV10 puts Cu's and Ag's filled d levels too high, so such a compound's gap is typically 0.6 to 1.1 eV too narrow, and can close.", "With spin–orbit coupling a gap in r²SCAN+rVV10 is usually too narrow, unless the bands are inverted, so it needn't be nearer the real one than the gap without."], "values": {"mean_charges_e": {"Rb": 0.79, "Cu": 0.18, "Hf": 1.85, "Te": -0.94}, "charges_of_unlike_sites_e": {"Te1": -0.97, "Te2": -0.79, "Te3": -1.07}, "mean_basin_volumes_Å3": {"Rb": 28.7, "Cu": 15.3, "Hf": 14.9, "Te": 41.7}}, "structure": {"cell": {"a": 9.467, "b": 4.141, "c": 10.343, "beta": 112.98}, "sites": [["Rb", "2e", 0.2651, 0.25, 0.2372], ["Cu", "2e", 0.4166, 0.25, 0.9005], ["Hf", "2e", 0.8051, 0.25, 0.333], ["Te", "2e", 0.3928, 0.25, 0.64], ["Te", "2e", 0.7206, 0.25, 0.0427], ["Te", "2e", 0.9679, 0.25, 0.6436]], "relaxed_in": "r²SCAN+rVV10", "starting_structure": "a calculated one, made by putting other elements into a structure from the Materials Project or the Crystallography Open Database and relaxing it with the learned potential PET-OMat"}, "ground_state": {"method": "r²SCAN+rVV10", "program": "our DFT code", "energy_above_hull_meV_per_atom": 0, "magnetic_order": "none"}, "run_times": {"this_property": ["Our DFT code, r²SCAN+rVV10 single point with Bader charges (12 atoms, 120 k-points): 21 s on 16 vCPUs (Intel Xeon)."]}}